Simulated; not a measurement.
{"material": "amorphous SiO₂/largely crystalline HfO₂ with an oxide layer of 50% Sc and 50% Te", "family": "dipole layers between amorphous silica and largely crystalline hafnia", "design": {"dopant": "Sc", "codopant": "Te", "share": 50}, "added_cations_1e14_per_cm2": {"Sc": 3.63, "Te": 3.63}, "method": "Learned potentials made this structure. NEP89 quenched the two films, and PET-MAD relaxed them, and then, with every mass set to 25 u, melted the middle of the stack at 5000 K, held it at 3200 K for 4.5 ps, cooled it to 1400 K in 9 ps and then to 100 K, and relaxed it. r²SCAN at 500 eV (PAW, Γ point, dipole correction) then relaxed it for up to 12 steps, towards 0.12 eV/Å. Atoms tagged 0 stayed where the potentials put them, and those tagged 2 moved as one body. The undoped stacks' and crystalline oxides' values were calculated beforehand in the DFT code, with the same PAW files. A threshold shift is the vacuum step of a blank, which is the same stack with a layer of HfO₂, less this stack's.", "check_against_measurements": "This method missed its check: for six elements, differences between mean shifts were 0.32 V off, where 0.25 was allowed and predicting no change gives 0.44. That supports a large change's direction, and not its size. The other quantities are unchecked. Measured with Sc alone, in other stacks: −0.05 V for a whole film of its oxide, with fixed charge taken out (Adachi et al., ECS Transactions 11(4), 157, 2007). No measured shift was compared for Te.", "limits": "There is no silicon channel, gate metal or fixed charge, and the layer was put at the interface by hand. The potentials have no explicit long-range electrostatics. PET-MAD's energies favour large dipoles more than r²SCAN's do, so it probably exaggerates differences between layers. The slab's free faces can set its gap. The melt's height is fixed by an assumed volume for each oxide, which the added thickness mostly repeats.", "note": "This is one small glass. Its step scatters from glass to glass by 0.6 to 1.2 V, depending on the layer, so only the mean of many is a prediction. A state's shares are as the DFT code divides it among the atoms, and another division would give other shares.", "zero_of_the_shifts": "The blank only adds HfO₂ to HfO₂, which should shift nothing, yet its vacuum step lies 0.26 ± 0.05 V from that of the stack with no layer, for an unknown cause. So the zero of these shifts is unsure by about that much, and those from the blank were mostly more negative than the measured ones.", "threshold_shift_of_all_cells_V": {"mean": -0.511, "standard_error": 0.065, "cells": 126, "mean_from_the_stack_with_no_layer": -0.248}, "r2SCAN": {"vacuum_step_hafnia_less_silica_eV": -0.459, "slab_gap_eV": 3.532, "highest_filled_state_shares": {"Si": 0.0, "O": 0.95, "Hf": 0.04, "Te": 0.0, "Sc": 0.0}, "lowest_empty_state_shares": {"Si": 0.04, "O": 0.44, "Hf": 0.01, "Te": 0.51, "Sc": 0.0}, "threshold_shift_V": -0.503, "largest_force_left_eV_per_angstrom": 0.078, "dopants": {"Sc": {"effective_coordination_number": 5.14, "oxygen_bond_angstrom": 2.082, "share_of_its_oxygens_on_Si": 0.26, "share_of_its_oxygens_on_Hf": 0.58}, "Te": {"effective_coordination_number": 3.02, "oxygen_bond_angstrom": 1.895, "share_of_its_oxygens_on_Si": 0.25, "share_of_its_oxygens_on_Hf": 0.5}}, "Si_O_Si_bridges": 41, "oxygens_on_one_Si": 14, "O_O_bonds": 0}, "structure_from_the_learned_potentials": {"cell_angstrom": [10.5, 10.5, 29.0], "elements": "Si O Si O O Si Si O Si O O O O Si O Si O O O O Si O Si O O Si Si Si O O O O Si O O Si O O O Si O O O Si O Si O O O O O O O Si Si O O O O O O O Si Si Si O Si O O Si O O Hf Hf Hf Hf Hf O O O Hf Hf O Hf Hf O O O O O O Hf O O O O O O Hf Hf O Hf O O O O O O Hf O O O Hf O Hf O Hf Hf O O O O O Hf O Hf O O O O O Hf Hf O Hf Hf O O O O O O O O Te Sc Sc O Te Sc O O O Sc O Te O Te O O O O O O O O", "tags": "1111001010010000000001011110000101010010101000101011001100011111111100112221222221112211211212121111121211121212221211212212121212211221211121221111111111111111111111", "positions_angstrom": [[7.783, 5.085, 8.667], [8.457, 6.537, 18.718], [1.045, 3.32, 9.322], [7.956, 0.315, 10.154], [0.617, 8.298, 5.555], [5.634, 7.336, 8.235], [9.038, 4.208, 11.0], [6.863, 6.361, 8.685], [9.37, 9.864, 13.557], [8.092, 10.269, 7.631], [0.619, 5.64, 5.69], [5.11, 8.115, 9.563], [3.835, 1.949, 5.064], [0.667, 4.243, 6.52], [4.625, 6.351, 7.409], [8.202, 0.136, 6.036], [4.425, 3.103, 7.306], [7.179, 9.641, 5.225], [0.771, 4.534, 8.119], [8.822, 2.155, 8.265], [4.677, 1.736, 8.144], [7.721, 4.16, 10.015], [8.435, 2.931, 6.898], [2.191, 9.318, 9.427], [9.326, 5.791, 11.239], [5.799, 5.934, 12.778], [8.096, 7.984, 19.335], [1.352, 7.004, 6.151], [7.817, 1.752, 5.914], [5.42, 7.312, 5.063], [9.778, 3.491, 6.198], [10.426, 10.329, 10.136], [3.579, 0.453, 5.707], [8.771, 3.429, 12.364], [2.006, 3.444, 6.088], [4.209, 7.512, 10.809], [9.753, 10.49, 5.556], [1.272, 7.04, 7.784], [5.134, 6.271, 11.328], [5.799, 8.831, 5.629], [5.26, 8.899, 15.197], [2.869, 7.014, 5.602], [1.304, 1.694, 8.915], [7.788, 0.97, 8.679], [6.238, 1.427, 8.468], [0.658, 9.84, 6.052], [9.218, 5.87, 8.694], [2.009, 0.063, 5.498], [0.503, 7.397, 10.161], [0.725, 9.852, 7.661], [7.195, 1.809, 13.627], [9.605, 0.957, 13.187], [3.978, 0.544, 7.285], [3.627, 3.347, 5.91], [9.023, 9.632, 10.552], [8.642, 8.205, 9.865], [5.976, 8.555, 7.222], [4.214, 4.76, 5.311], [7.401, 4.099, 7.421], [5.0, 6.642, 14.001], [9.085, 9.224, 12.104], [4.041, 1.821, 9.649], [9.521, 6.832, 9.991], [1.776, 7.7, 9.23], [8.736, 2.28, 13.504], [7.277, 6.525, 13.086], [1.109, 0.033, 9.068], [3.75, 8.343, 12.106], [4.566, 9.791, 5.146], [4.319, 6.324, 5.806], [10.265, 3.431, 10.286], [2.978, 6.881, 9.921], [6.818, 4.429, 22.405], [9.405, 2.676, 23.504], [4.154, 9.678, 23.496], [5.611, 2.809, 14.079], [9.407, 9.675, 23.501], [8.258, 0.929, 23.929], [5.408, 6.177, 21.921], [2.687, 6.178, 22.116], [1.571, 4.429, 22.408], [2.522, 4.272, 18.544], [6.637, 8.056, 20.057], [10.312, 2.587, 19.809], [9.404, 6.174, 23.503], [5.449, 4.431, 23.88], [1.142, 2.661, 18.295], [3.978, 4.325, 20.083], [0.198, 7.931, 23.87], [6.644, 4.062, 15.309], [8.926, 4.521, 16.822], [1.571, 7.929, 22.4], [6.1, 10.34, 17.851], [8.257, 4.429, 23.932], [2.45, 7.626, 16.425], [0.198, 4.424, 23.878], [3.331, 6.108, 18.464], [4.76, 1.612, 15.413], [4.958, 6.094, 19.753], [4.696, 10.365, 16.286], [3.621, 9.809, 17.952], [6.82, 7.924, 22.402], [1.601, 4.584, 16.526], [2.684, 2.681, 22.12], [9.18, 0.896, 20.108], [6.653, 2.686, 18.369], [9.305, 7.959, 20.443], [0.16, 2.671, 21.922], [5.129, 2.663, 19.773], [7.939, 6.175, 22.11], [1.227, 0.943, 20.289], [5.405, 2.687, 21.92], [6.821, 0.929, 22.402], [2.684, 9.679, 22.108], [5.092, 9.79, 19.672], [5.447, 0.93, 23.869], [10.389, 9.702, 19.877], [7.748, 0.901, 18.592], [8.258, 7.921, 23.929], [1.246, 4.473, 20.184], [7.933, 2.68, 22.115], [3.008, 7.932, 23.927], [1.308, 7.934, 20.292], [4.155, 2.68, 23.506], [1.128, 9.707, 18.349], [1.568, 0.928, 22.402], [3.696, 2.637, 18.233], [3.008, 0.927, 23.927], [0.787, 6.58, 18.195], [0.156, 9.68, 21.916], [5.448, 7.929, 23.873], [10.304, 6.144, 19.826], [7.538, 4.594, 18.441], [3.007, 4.432, 23.937], [4.156, 6.179, 23.506], [2.402, 7.99, 18.504], [5.407, 9.674, 21.913], [0.395, 9.545, 14.167], [9.244, 4.318, 19.675], [3.976, 0.892, 20.028], [0.163, 6.174, 21.923], [1.154, 1.352, 15.888], [0.198, 0.924, 23.876], [7.93, 9.676, 22.12], [8.228, 5.118, 15.1], [2.412, 0.945, 18.636], [10.445, 2.945, 16.541], [6.533, 0.862, 20.251], [1.626, 0.551, 14.277], [6.874, 7.914, 14.548], [2.082, 6.43, 14.187], [5.708, 4.332, 12.778], [2.966, 9.927, 14.961], [3.51, 7.915, 14.093], [2.303, 3.761, 10.287], [4.114, 3.346, 10.845], [4.078, 8.047, 19.812], [1.151, 6.371, 15.828], [5.988, 5.736, 18.146], [4.019, 2.39, 12.438], [8.232, 9.399, 14.546], [9.409, 2.922, 14.813], [6.532, 4.447, 20.299], [8.548, 9.374, 18.587], [7.61, 6.703, 15.898], [9.237, 2.058, 17.899]]}, "structure_after_r2SCAN": {"cell_angstrom": [10.5, 10.5, 29.0], "elements": "Si O Si O O Si Si O Si O O O O Si O Si O O O O Si O Si O O Si Si Si O O O O Si O O Si O O O Si O O O Si O Si O O O O O O O Si Si O O O O O O O Si Si Si O Si O O Si O O Hf Hf Hf Hf Hf O O O Hf Hf O Hf Hf O O O O O O Hf O O O O O O Hf Hf O Hf O O O O O O Hf O O O Hf O Hf O Hf Hf O O O O O Hf O Hf O O O O O Hf Hf O Hf Hf O O O O O O O O Te Sc Sc O Te Sc O O O Sc O Te O Te O O O O O O O O", "tags": "1111001010010000000001011110000101010010101000101011001100011111111100112221222221112211211212121111121211121212221211212212121212211221211121221111111111111111111111", "positions_angstrom": [[7.785, 5.095, 8.647], [8.052, 6.896, 18.558], [1.014, 3.342, 9.332], [7.925, 0.322, 10.158], [0.617, 8.298, 5.555], [5.634, 7.336, 8.235], [8.991, 4.248, 10.989], [6.863, 6.361, 8.685], [9.151, 9.964, 13.507], [8.092, 10.269, 7.631], [0.619, 5.64, 5.69], [5.091, 8.132, 9.538], [3.835, 1.949, 5.064], [0.667, 4.243, 6.52], [4.625, 6.351, 7.409], [8.202, 0.136, 6.036], [4.425, 3.103, 7.306], [7.179, 9.641, 5.225], [0.771, 4.534, 8.119], [8.822, 2.155, 8.265], [4.677, 1.736, 8.144], [7.704, 4.168, 9.98], [8.435, 2.931, 6.898], [2.169, 9.356, 9.434], [9.27, 5.835, 11.217], [5.651, 6.034, 12.704], [7.685, 8.337, 19.194], [1.352, 7.004, 6.151], [7.817, 1.752, 5.914], [5.42, 7.312, 5.063], [9.778, 3.491, 6.198], [10.386, 10.355, 10.11], [3.579, 0.453, 5.707], [8.627, 3.507, 12.34], [2.006, 3.444, 6.088], [4.132, 7.564, 10.749], [9.753, 10.49, 5.556], [1.272, 7.04, 7.784], [4.951, 6.256, 11.258], [5.799, 8.831, 5.629], [4.96, 9.002, 15.114], [2.869, 7.014, 5.602], [1.275, 1.72, 8.921], [7.788, 0.97, 8.679], [6.238, 1.427, 8.468], [0.658, 9.84, 6.052], [9.216, 5.886, 8.669], [2.009, 0.063, 5.498], [0.455, 7.451, 10.14], [0.725, 9.852, 7.661], [6.93, 1.916, 13.583], [9.307, 1.026, 13.018], [3.978, 0.544, 7.285], [3.627, 3.347, 5.91], [8.996, 9.64, 10.543], [8.597, 8.232, 9.826], [5.976, 8.555, 7.222], [4.214, 4.76, 5.311], [7.401, 4.099, 7.421], [4.789, 6.684, 13.92], [9.098, 9.202, 12.084], [4.032, 1.851, 9.643], [9.481, 6.867, 9.968], [1.728, 7.746, 9.211], [8.482, 2.341, 13.444], [7.07, 6.766, 12.944], [1.083, 0.061, 9.066], [3.692, 8.436, 12.016], [4.566, 9.791, 5.146], [4.319, 6.324, 5.806], [10.25, 3.474, 10.318], [2.922, 6.911, 9.867], [6.375, 4.793, 22.249], [8.962, 3.04, 23.348], [3.712, 10.042, 23.341], [5.376, 2.948, 14.048], [8.964, 10.04, 23.345], [7.815, 1.294, 23.773], [4.966, 6.541, 21.765], [2.244, 6.542, 21.96], [1.128, 4.793, 22.252], [2.124, 4.641, 18.428], [6.221, 8.412, 19.905], [9.878, 2.926, 19.683], [8.961, 6.539, 23.347], [5.006, 4.796, 23.724], [0.758, 3.037, 18.204], [3.56, 4.678, 19.95], [-0.245, 8.295, 23.714], [6.39, 4.173, 15.334], [8.666, 4.73, 16.718], [1.128, 8.293, 22.244], [5.725, 10.628, 17.726], [7.814, 4.793, 23.776], [2.074, 7.931, 16.291], [-0.245, 4.788, 23.722], [2.932, 6.468, 18.333], [4.444, 1.771, 15.325], [4.543, 6.457, 19.612], [4.374, 10.514, 16.161], [3.224, 10.11, 17.789], [6.377, 8.288, 22.246], [1.268, 4.894, 16.376], [2.241, 3.045, 21.964], [8.723, 1.253, 20.016], [6.28, 3.036, 18.24], [8.874, 8.31, 20.313], [-0.283, 3.035, 21.766], [4.707, 3.012, 19.608], [7.496, 6.539, 21.954], [0.79, 1.29, 20.114], [4.962, 3.051, 21.764], [6.378, 1.293, 22.246], [2.241, 10.044, 21.952], [4.663, 10.136, 19.543], [5.004, 1.294, 23.713], [9.964, 10.06, 19.723], [7.339, 1.246, 18.472], [7.815, 8.286, 23.773], [0.816, 4.853, 20.047], [7.491, 3.045, 21.959], [2.565, 8.297, 23.771], [0.863, 8.274, 20.121], [3.712, 3.044, 23.35], [0.721, 10.049, 18.203], [1.126, 1.293, 22.246], [3.305, 3.019, 18.071], [2.565, 1.291, 23.772], [0.383, 6.896, 18.017], [-0.286, 10.044, 21.76], [5.006, 8.293, 23.717], [9.889, 6.492, 19.668], [7.115, 4.97, 18.282], [2.564, 4.796, 23.781], [3.713, 6.543, 23.35], [1.986, 8.336, 18.365], [4.964, 10.039, 21.757], [0.116, 9.777, 14.277], [8.814, 4.659, 19.51], [3.538, 1.243, 19.835], [-0.279, 6.538, 21.767], [1.041, 1.55, 15.962], [-0.245, 1.288, 23.72], [7.488, 10.04, 21.964], [7.952, 5.216, 15.011], [1.994, 1.294, 18.427], [10.156, 3.17, 16.473], [6.086, 1.22, 20.102], [1.344, 0.768, 14.304], [6.593, 8.045, 14.459], [1.835, 6.649, 14.092], [5.707, 4.428, 12.727], [2.722, 10.111, 14.76], [3.328, 8.034, 13.991], [2.284, 3.799, 10.265], [4.086, 3.417, 10.769], [3.641, 8.406, 19.694], [0.819, 6.657, 15.682], [5.576, 6.132, 17.994], [3.878, 2.554, 12.392], [7.942, 9.529, 14.414], [9.151, 2.93, 14.771], [6.11, 4.829, 20.121], [8.153, 9.723, 18.449], [7.331, 6.792, 15.778], [8.908, 2.284, 17.766]]}, "run_times": ["melt and quench of 2 cells with the learned potential PET-MAD, 64 runs (166 atoms): 2,055 to 4,814 s each on 4 vCPUs (AMD EPYC, Intel Xeon).", "r²SCAN relaxation, 128 runs (166 atoms): 116 to 928 s each on 16 vCPUs (AMD EPYC, Intel Xeon).", "HSE06 single point, 4 runs (166 atoms): 445 to 542 s each on 16 vCPUs (AMD EPYC)."]}